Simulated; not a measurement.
{"formula": "RbK2Mn2F7", "space_group": "I4/mmm", "property": "refractive index and optical absorption", "method": {"name": "r²SCAN+U by independent particles, moved to HSE06's gap, without excitons, local fields, phonons or spin–orbit coupling", "program": "dft", "known_error": "We have no test on magnets, and in our tests on 54 other crystals with direct gaps over 1.2 eV, it missed the refractive index measured below the gap by 3% on average."}, "notes": ["In a magnet one shift for all transitions is crude, and those within an ion's own shell, which colour many such crystals, are missing.", "The onsets share the error of HSE06's gap. We have no test on such salts of divalent manganese, and in our tests on ten ionic halides without moments, to which it gave 4 to 6 eV, HSE06 was 1.1 to 2.6 eV narrower than the measured band gap.", "The remaining notes are on the crystal's structure and ground state.", "In our tests on five chlorides and bromides, the gap in r²SCAN with a U was up to 1.5 eV too narrow. We have tested no fluoride, whose gap may be several eV too narrow.", "r²SCAN+U can choose the wrong magnetic order, or give one to a crystal that really has none."], "structure": {"cell": {"a": 4.213, "c": 21.635}, "sites": [["Rb", "2a", 0, 0, 0], ["K", "4e", 0, 0, 0.1855], ["Mn", "4e", 0, 0, 0.4008], ["F", "2b", 0, 0, 0.5], ["F", "4e", 0, 0, 0.3044], ["F", "8g", 0, 0.5, 0.0986]], "relaxed_in": "r²SCAN+U (U = 1.7 eV on Mn)", "starting_structure": "a calculated one from the Materials Project"}, "values": {"refractive_index_at_long_wavelengths": 1.46, "electronic_permittivity": 2.14, "refractive_index_at_589_nm": 1.47, "birefringence_at_long_wavelengths": 0.001, "birefringence_at_589_nm": 0.002, "abbe_number": 79, "onset_of_direct_absorption_at_1_per_μm_eV": 6.69, "onset_above_band_gap_eV": 1.55, "onset_of_direct_absorption_at_10_per_μm_eV": 7.72, "direct_absorption_at_589_nm_per_μm": 0, "efficiency_of_an_ideal_solar_cell_0.5_μm_thick_by_direct_absorption_percent": 0.0}, "ground_state": {"method": "r²SCAN+U", "program": "dft", "energy_above_hull_meV_per_atom": 0, "magnetic_order": "antiferromagnetic"}, "notes_on_the_results": {"notes": ["Every transition is moved up by 1.03 eV, which makes the least direct gap 5.20 eV, as in HSE06. The band gap in HSE06 is 5.14 eV, and without phonons nothing is absorbed between the two.", "The transition across r²SCAN+U's least direct gap is forbidden or nearly so: its Kane energy 2|p|²/m is under 0.01 eV. The first transition at that point whose mean Kane energy is 1 eV or more lies 2.98 eV higher.", "Direct absorption that is under 1 per μm, but can still matter in a thick piece, begins at the least direct gap of 5.20 eV.", "Some polarisation reaches 1 per μm at 6.61 eV, and at 6.73 eV all of them do, a spread of 0.12 eV. By axis, it is first reached at 6.72 eV across c and 6.61 eV along c.", "Up to 12 eV, the mean ε₂, smoothed, has peaks of 1.2 at 7.9 eV, 1.2 at 9.9 eV and 1.5 at 10.3 eV."]}, "run_times": {"this_property": ["HSE06 single point with band energies (24 atoms, 20 k-points, bands at 6 k-points, spin-polarised): 63 s on 16 vCPUs (AMD EPYC).", "r²SCAN+U single point with independent-particle optics, 2 runs (24 atoms, 100 k-points, spin-polarised): 53 s (1 k-point for the optics, 64 empty bands) and 16 min (99 empty bands) on 16 vCPUs.", "Together these used 4.7 vCPU-hours."]}}